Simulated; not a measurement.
{"formula": "LiPuCl5", "space_group": "C2/c", "property": "refractive index and optical absorption", "method": {"name": "r²SCAN+rVV10 by independent particles, moved to HSE06's gap, without excitons, local fields, phonons or spin–orbit coupling", "program": "dft", "known_error": "We have no test on magnets, and in our tests on 54 other crystals with direct gaps over 1.2 eV, it missed the refractive index measured below the gap by 3% on average."}, "notes": ["Spin–orbit coupling, which is left out, splits a partly filled f shell, and may change the gap and this spectrum markedly.", "The onsets share the error of HSE06's gap. We have no test on such magnets, and in our tests on four magnetic dioxides of actinides HSE06 missed the measured gap by 0.3 eV on average.", "The remaining notes are on the crystal's structure and ground state.", "A partly filled 5f shell has several states in r²SCAN, and a calculation can end in one that is up to 0.1 eV per atom above the lowest, with another gap and another ranking of the magnetic orders.", "r²SCAN puts the filled 5f levels of plutonium too high and the empty ones too low, so the real gap may be much wider than r²SCAN's, as it was by 1.5 to 2 eV in our tests of three dioxides.", "r²SCAN+rVV10 can choose the wrong magnetic order, or give one to a crystal that really has none."], "caution": "Some of these results are doubtful; see the notes after them.", "values": {"refractive_index_at_long_wavelengths": 1.8, "electronic_permittivity": 3.23, "refractive_index_at_589_nm": 1.86, "refractive_index_at_589_nm_by_polarisation": {"nearly perpendicular to the ab plane": 1.83, "along b": 1.84, "at 10° from a": 1.92}, "birefringence_at_long_wavelengths": 0.068, "birefringence_at_589_nm": 0.082, "abbe_number": null, "onset_of_direct_absorption_at_1_per_μm_eV": 2.7, "onset_above_band_gap_eV": 0.07, "onset_of_direct_absorption_at_10_per_μm_eV": 3.56, "direct_absorption_at_589_nm_per_μm": 0, "efficiency_of_an_ideal_solar_cell_0.5_μm_thick_by_direct_absorption_percent": 8.4}, "structure": {"cell": {"a": 10.284, "b": 8.85, "c": 9.936, "beta": 117.7}, "sites": [["Li", "4e", 0, 0.1457, 0.25], ["Pu", "4c", 0.25, 0.25, 0], ["Cl", "4e", 0, 0.6828, 0.25], ["Cl", "8f", 0.1144, 0.3154, 0.1532], ["Cl", "8f", 0.1661, -0.0262, 0.9773]], "relaxed_in": "r²SCAN+rVV10", "starting_structure": "a calculated one from the Alexandria database"}, "ground_state": {"method": "r²SCAN+rVV10", "program": "dft", "energy_above_hull_meV_per_atom": 70, "magnetic_order": "ferromagnetic", "kind_of_order_is_decided_in_this_method": false}, "notes_on_the_results": {"notes": ["Every transition is moved up by 1.53 eV, which makes the least direct gap 2.63 eV, as in HSE06. That is also its band gap.", "The transition across r²SCAN+rVV10's least direct gap, at Γ, is forbidden or nearly so: its Kane energy 2|p|²/m is under 0.01 eV. No transition at that point up to 3.0 eV higher has a mean Kane energy of 1 eV.", "Some polarisation reaches 1 per μm at 2.67 eV, and at 2.77 eV all of them do, a spread of 0.10 eV. The first polarisation lies at 3° from a and the last nearly perpendicular to the ab plane, 86° apart.", "Up to 10 eV, the mean ε₂, smoothed by 0.1 eV, has peaks of 1.1 at 3.7 eV, 1.9 at 5.7 eV, 2.7 at 7.1 eV and 2.3 at 8.8 eV.", "The mean index rises by 0.0814 from 656 to 486 nm, for an Abbe number of 10.6, which doesn't count, since the crystal absorbs at or near those wavelengths.", "Sunlight (AM1.5G) offers 4.7 mA/cm² above the band gap of 2.63 eV, of which a film 500 nm thick on a mirror, with no reflection at its front, absorbs 3.9. With only the radiative loss of a perfect absorber with that gap, a film's efficiency would be 8.4%. That is as uncertain as the absorption near the edge.", "The shift exceeds the gap that it corrects, so the strength of the absorption near the edge is uncertain. Where that absorption is strong, the index is uncertain too, even at long wavelengths. In a magnet one shift for all transitions is crude, and those within an ion's own shell, which colour many such crystals, are missing. With Pu, spin–orbit coupling could lower the edge by anything from almost nothing to about 1.2 eV, and no value from this spectrum is corrected for that. If p, d or f levels of Pu form a band edge, spin–orbit coupling mixes them, which can brighten a weak or forbidden transition, though not one that parity forbids, and can shrink the spread between polarisations. r²SCAN+rVV10 misplaces the f levels of Pu, so the transitions from or to them are unreliable.", "The remaining notes are on the crystal's structure and ground state.", "The ground state's moments on plutonium are the spins alone, without the orbital moments that spin–orbit coupling brings. The real moments on plutonium, and their order, may be quite different, or they may vanish.", "The magnetic order is undecided, since the lowest states are too close to rank with confidence.", "The gap depends on the order: in r²SCAN+rVV10 and on the same k-points, another state, with opposed spins and no net moment, has a gap that is 0.08 eV wider."]}, "run_times": {"this_property": ["HSE06 single point with band energies, 2 runs (14 atoms, 18 k-points, bands at 4 k-points, spin-polarised): 5.6 to 6.7 min each on 16 vCPUs (AMD EPYC).", "PBEsol+U single point, 2 runs (14 atoms, 9 k-points, spin-polarised): 11 to 26 s each on 4 vCPUs (AMD EPYC).", "PBEsol+U search for the lowest filling of the orbitals (14 atoms, 9 k-points, spin-polarised, light settings): 47 s on 4 vCPUs (AMD EPYC).", "r²SCAN+rVV10 single point with independent-particle optics, 2 runs (14 atoms, 120 k-points, spin-polarised): 3.1 min (1 k-point for the optics, 47 empty bands) and 8.2 min (95 empty bands, k·p interpolation between the k-points) on 16 vCPUs.", "Together these used 6.4 vCPU-hours."]}}